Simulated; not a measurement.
{"step": "Al(dmap)(CH3)* → Al(dmap)* + CH3*", "abbreviations": {"dmap": "1-dimethylamino-2-propoxide, C5H12NO"}, "face": "Ni(111)", "about": "Part of a network of reactions for the thermal atomic layer deposition of Ni on itself. The slab was cut from the crystal at rev-vdW-DF2's lattice (a = 3.497 Å), and is 6.1 Å thick, with its lowest 50% of atoms held. It's a magnet in rev-vdW-DF2, with up to 0.7 μB on an atom, and the learned potentials that proposed its structures take no spin. In rev-vdW-DF2's tests of this slab with Cl, CO and an adatom, a finer k-mesh than the energies' moved an energy of adsorption by up to 0.01 eV (0.8%), a wider cell (where the site was the same) by 0.007 eV (0.4%), and more held layers by 0.01 eV (0.6%), where the percentages are of those energies' mean size. r²SCAN+rVV10 makes the clean slab a stronger magnet than rev-vdW-DF2 does (0.81 μB an atom against 0.65), and can stand apart on it: counted from CH₄ and H₂, it puts a C atom 0.48 eV higher, against at most 0.13 on the pure metals without spin.", "method": "Plane-wave PAW DFT in our DFT code. rev-vdW-DF2 made the structures and vibrations, from starts that learned potentials proposed, and r²SCAN+rVV10, optB88-vdW and RPBE are single points on those structures. optB88-vdW is close kin to rev-vdW-DF2, so their agreement shows little, and RPBE has no dispersion, so it binds large fragments too weakly. A star marks what is adsorbed. Each fragment is alone in its cell on a clean face, where a film that grows is crowded and rough. Energies are electronic, with no zero-point energy unless they say so. The slab is Ni64, with its lowest 32 atoms held, in a cell of 0.85 nm² by 25 Å, with a dipole correction. Its k-mesh is 2×2 shifted for structures and 3×3 shifted for energies, which are extrapolated from a Gaussian smearing of 0.2 eV. Each energy had a search for lower electronic states. rev-vdW-DF2's also tested for a magnet, and the other methods have spin only where it found one. Wavenumbers are with the slab held still, so by the reduced mass the stretch of a bond to one of its atoms is too low, by up to about half where that atom is much the lighter. Reactants and products are each at their lowest found, and apart, from runs that aren't among those timed here. Atoms count as bonded within 1.22 times the sum of their covalent radii plus 0.1 Å, and hollows of different stacking aren't told apart.", "search": "The learned potential PET-MAD began 18 scans and 40 guesses with the bonds half made, and refined the lowest, which it also tried at 24 other places. Another learned potential climbed from 32 copies of the lowest tops. DFT tried 2 of the lowest paths, and a lower one may exist. Moves between sites and conformers are taken to be faster than the step. One calculator jumped between all these structures, which is the likely cause of any warning on its trajectory's energy.", "known_errors": ["Against 15 barriers of small molecules on Ru, Rh, Ir and NiAl, derived from measurements (three are those of functionals that match molecular beams, one of them RPBE), the mean absolute error was 0.41 eV (46% of the mean size) in rev-vdW-DF2, 0.50 (55%) in r²SCAN+rVV10, 0.35 (39%) in optB88-vdW and 0.16 (18%) in RPBE. On average rev-vdW-DF2 put the 7 from the gas 0.56 eV (77%) too low, the 5 splittings on the surface 0.29 eV (31%) too low and the 3 recombinations 0.28 eV (22%) too high. In rev-vdW-DF2, 29 differences between them of over 0.2 eV (0.87 on average) were 58% off, and 86% had the right sign. So rev-vdW-DF2 missed our pass mark (0.2 eV and 25%, with differences under 50% off and 85% right in sign). RPBE met it. Trends between faces are barely tested. No measured case had a halogen, a precursor or a large ligand, or was on Mo or a silicide.", "In all 26 whole reactions that were checked against tabulated enthalpies (of metal halides, carbonyls and RuO₄), all four methods put the way from the gaseous precursor to the film too far uphill, by a mean 1.6 to 1.9 eV a molecule (47% to 57% of the mean size). Their spread doesn't show this error, and how it's shared among the steps is unknown.", "A random 162 steps were searched again on PET-MAD alone, about three times as hard and from another seed. In rev-vdW-DF2 its top was over 0.1 eV lower (about 14% of a typical barrier) in 24, and that much higher in 11. Only 10 of the lower ones were converged saddles that lead to the products, and those were at most 0.5 eV lower.", "As a test of the program alone, VASP made r²SCAN+rVV10 single points on the same structures for 1099 steps of smaller fragments without spin. Its barriers differed from our DFT code's by a mean 0.004 eV (0.6% of their mean size), and by at most 0.03."], "outcome": "The top is a saddle that was converged on DFT's forces, with a negative curvature along its mode. DFT relaxations from its two sides gave the structures before and after it. Those could stop at 0.05 eV/Å, so either may be a shelf and no true minimum.", "top_above_the_reactants_eV": {"rev-vdW-DF2": 0.35, "r²SCAN+rVV10": 0.45, "optB88-vdW": 0.44, "RPBE": 0.35, "range": "0.10 eV, 25% of their mean size (0.10 eV without RPBE)"}, "reaction_energy_eV": {"rev-vdW-DF2": -0.26, "r²SCAN+rVV10": -0.16, "optB88-vdW": -0.1, "RPBE": -0.35, "range": "0.25 eV, 115% of their mean size (0.16 eV without RPBE)", "signs": "agree"}, "rates": {"about": "By transition-state theory, at kT/h over the highest in free energy of the top and the two sides, with no tunnelling, diffusion or count of equivalent paths. Where two fragments meet, a constant is per site, and is to be multiplied by both coverages. The adsorbate's atoms vibrate harmonically on a rigid slab, with imaginary modes and those under 50 cm⁻¹ raised to that, which understates the entropy of what is loosely bound.", "°C": [200, 300, 400], "forward": {"rev-vdW-DF2_zero_point_change_to_the_top_eV": -0.04, "rev-vdW-DF2_prefactor_over_the_top_at_300_°C_per_s": "4.1e+12", "log10_rate_constant_per_s": {"rev-vdW-DF2": [9.2, 9.8, 10.2], "r²SCAN+rVV10": [8.2, 9.0, 9.5], "optB88-vdW": [8.3, 9.0, 9.6], "RPBE": [9.2, 9.8, 10.2], "range": [1.0, 0.8, 0.7], "range_without_RPBE": [1.0, 0.8, 0.7]}}, "backward": {"rev-vdW-DF2_zero_point_change_to_the_top_eV": 0.02, "rev-vdW-DF2_prefactor_over_the_top_at_300_°C_per_s": "4.1e+12", "log10_rate_constant_per_s": {"rev-vdW-DF2": [5.8, 7.0, 7.9], "r²SCAN+rVV10": [5.9, 7.1, 7.9], "optB88-vdW": [6.7, 7.7, 8.5], "RPBE": [4.9, 6.3, 7.2], "range": [1.8, 1.4, 1.3], "range_without_RPBE": [0.9, 0.7, 0.6]}}}, "in_rev-vdW-DF2": {"apart": {"Al(dmap)(CH3)*": "Al to 3 Ni; O to 1 Ni", "Al(dmap)*": "Al to 3 Ni", "CH3*": "C to 3 Ni"}, "along_the_path": {"before": {"eV_against_the_top_on_the_structures_mesh": -0.07, "parting_Al1–C2_Å": 2.04, "bonded": "Al to 3 Ni; C to 1 Ni"}, "top": {"eV_against_the_top_on_the_structures_mesh": 0.0, "parting_Al1–C2_Å": 2.44, "bonded": "Al to 3 Ni; C to 1 Ni"}, "after": {"eV_against_the_top_on_the_structures_mesh": -0.52, "parting_Al1–C2_Å": 4.31, "bonded": "Al to 3 Ni; C to 3 Ni"}}, "at_the_top": {"bonds_to_the_slab_Å": {"Al1–Ni(s)": [2.37, 2.38, 2.45], "C2–Ni(s)": [2.02]}, "own_bonds_Å": {"Al1–C2": 2.44, "C6–C10": 1.52, "Al1–O12": 1.76, "C10–O12": 1.41, "C10–C13": 1.54, "Al1–N16": 2.14, "C13–N16": 1.49, "N16–C17": 1.48, "N16–C21": 1.48}, "bader_charge_e": 0.83, "bader_charges_e": {"Al1": 2.08, "C2": -0.38, "C6": 0.02, "C10": 0.56, "O12": -1.3, "C13": 0.26, "N16": -1.11, "C17": 0.29, "C21": 0.28}, "work_function_eV": {"clean": 5.33, "with_it": 3.38}, "d_band_centre_of_the_bonded_atoms_when_clean_eV": -1.46, "moment_of_the_cell_μB": {"clean": 41.45, "with_it": 40.19}, "largest_move_of_a_slab_atom_Å": 0.22, "wavenumbers_cm-1": "80i 43 61 65 75 101 116 139 146 162 202 222 239 254 281 296 324 337 395 399 436 467 485 553 624 648 684 816 851 909 929 977 1005 1069 1077 1080 1115 1161 1165 1209 1224 1252 1293 1317 1341 1344 1352 1373 1384 1408 1416 1424 1425 1438 1441 1453 1457 2656 2829 2876 2894 2902 2921 2925 2950 2969 2973 2991 2997 3006 3017 3049", "structure_Å": "Al1 0.00 0.00 1.96; C2 -0.28 2.42 2.04; H3 -0.97 1.93 2.76; H4 0.68 2.62 2.56; H5 -0.78 3.42 1.95; C6 2.33 -2.06 4.11; H7 2.33 -2.57 3.13; H8 3.28 -1.52 4.22; H9 2.24 -2.81 4.91; C10 1.17 -1.06 4.17; H11 1.20 -0.55 5.15; O12 1.29 -0.09 3.15; C13 -0.18 -1.79 4.01; H14 -0.09 -2.57 3.23; H15 -0.52 -2.26 4.95; N16 -1.21 -0.82 3.52; C17 -1.50 0.19 4.57; H18 -1.84 -0.31 5.49; H19 -2.30 0.85 4.21; H20 -0.61 0.78 4.79; C21 -2.46 -1.54 3.19; H22 -2.25 -2.33 2.45; H23 -3.18 -0.84 2.75; H24 -2.89 -1.99 4.10; Ni(s) 1.32 -0.57 -0.02; Ni(s) 0.05 1.62 0.22; Ni(s) -1.19 -0.57 -0.01"}}, "run_times": ["a search for a fragment's poses with the learned potential PET-MAD (88 atoms): 650 s on 16 vCPUs (AMD EPYC).", "a search for a step's saddles with the learned potential PET-MAD (88 atoms): 1,674 s on 16 vCPUs (AMD EPYC).", "rev-vdW-DF2 search for a saddle and its ends in our DFT code, with the learned potential PET-MAD choosing the steps, 2 runs (88 atoms): 224 to 1,512 s each on 16 vCPUs (AMD EPYC, Intel Xeon).", "rev-vdW-DF2 relaxation of a slab in our DFT code (64 atoms): 78 s on 16 vCPUs (AMD EPYC).", "rev-vdW-DF2 single point on a slab in our DFT code, with a search for lower electronic states, 3 runs (64 to 88 atoms): 123 to 237 s each on 16 vCPUs (AMD EPYC).", "r²SCAN+rVV10 single point on a slab in our DFT code, with a search for lower electronic states, 2 runs (64 to 88 atoms): 859 to 1,986 s each on 16 vCPUs (AMD EPYC, Intel Xeon).", "optB88-vdW single point on a slab in our DFT code, with a search for lower electronic states, 2 runs (64 to 88 atoms): 214 to 463 s each on 16 vCPUs (AMD EPYC, Intel Xeon).", "RPBE single point on a slab in our DFT code, with a search for lower electronic states, 2 runs (64 to 88 atoms): 187 to 245 s each on 16 vCPUs (AMD EPYC, Intel Xeon).", "searches for saddles and their ends with a learned potential, and not DFT (88 atoms): 36 s on one shared H100.", "rev-vdW-DF2 force constants of an adsorbate by finite differences in our DFT code, 4 runs (88 atoms): 1,153 to 3,374 s each on 16 vCPUs (AMD EPYC, Intel Xeon)."]}